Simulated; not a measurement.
{"formula": "Sr2Ca3Bi4", "space_group": "P2_1/c", "property": "refractive index and optical absorption", "method": {"name": "r²SCAN+rVV10 by independent particles, moved to HSE06's gap, without excitons, local fields, phonons or spin–orbit coupling", "program": "dft", "known_error": "In our tests on 54 crystals with direct gaps over 1.2 eV, it missed the refractive index measured below the gap by 3% on average, while Abbe numbers were about a quarter too high, and absorption near the edge was often only half the measured."}, "notes": ["If p, d or f levels of Bi form a band edge, spin–orbit coupling mixes them, which can brighten a weak or forbidden transition, though not one that parity forbids, and can shrink the spread between polarisations.", "Coordinates of k are in the reciprocal axes of the conventional cell.", "The remaining notes are on the crystal's structure and ground state.", "Without spin–orbit coupling, the gap in r²SCAN+rVV10 of a compound of Pb, Bi or Po can be far wider than the real one, as it is in PbTe and Bi₂Te₃."], "caution": "Some of these results are doubtful; see the notes after them.", "structure": {"cell": {"a": 9.059, "b": 8.549, "c": 8.477, "beta": 113.03}, "sites": [["Sr", "4e", 0.3182, 0.1848, 0.4528], ["Ca", "2a", 0, 0, 0], ["Ca", "4e", 0.2765, 0.6497, 0.2803], ["Bi", "4e", 0.0033, 0.1284, 0.6275], ["Bi", "4e", 0.4015, 0.5413, 0.676]], "relaxed_in": "r²SCAN+rVV10", "starting_structure": "a calculated one from the Alexandria database"}, "values": {"refractive_index_at_long_wavelengths": 4.0, "electronic_permittivity": 16.0, "refractive_index_at_589_nm": 4.41, "refractive_index_at_589_nm_by_polarisation": {"nearly perpendicular to the bc plane": 4.15, "at 7° from c": 4.51, "along b": 4.58}, "birefringence_at_long_wavelengths": 0.353, "birefringence_at_589_nm": 0.428, "abbe_number": null, "onset_of_direct_absorption_at_1_per_μm_eV": 0.35, "onset_above_band_gap_eV": 0.14, "onset_of_direct_absorption_at_10_per_μm_eV": 1.89, "direct_absorption_at_589_nm_per_μm": 19, "efficiency_of_an_ideal_solar_cell_0.5_μm_thick_by_direct_absorption_percent": 1.9}, "ground_state": {"method": "r²SCAN+rVV10", "program": "dft", "energy_above_hull_meV_per_atom": 0, "magnetic_order": "none"}, "notes_on_the_results": {"notes": ["Every transition is moved up by 0.16 eV, which makes the least direct gap 0.34 eV, as in HSE06. The band gap in HSE06 is 0.22 eV, and without phonons nothing is absorbed between the two.", "The transition across r²SCAN+rVV10's least direct gap, at a point near k = (0.06, 0, −0.42), is weak: its Kane energy 2|p|²/m is 0.06 eV, as a mean over polarisations. The first transition at that point whose mean Kane energy is 1 eV or more lies 1.73 eV higher.", "Some polarisation reaches 1 per μm at 0.34 eV, and at 0.43 eV all of them do, a spread of 0.09 eV. The first polarisation lies at 21° from a and the last perpendicular to the ab plane, 71° apart.", "Up to 7 eV, the mean ε₂, smoothed by 0.1 eV, has peaks of 7.7 at 0.6 eV and 20 at 2.7 eV.", "Light of 589 nm lies above the direct gap, so the index there is the real part of a complex one, which we haven't tested and which can change fast with the wavelength. The mean index rises by 0.1933 from 656 to 486 nm, for an Abbe number of 17.6, which doesn't count, since the crystal absorbs at or near those wavelengths.", "Sunlight (AM1.5G) offers 69.0 mA/cm² above the band gap of 0.22 eV, of which a film 500 nm thick on a mirror, with no reflection at its front, absorbs 67.5 by direct transitions. With only the radiative loss of a perfect absorber with that gap, a film's efficiency would be 1.9%.", "Spin–orbit coupling, which is left out, narrows the least direct gap by 0.10 eV, and may move the onsets by as much. A solar cell's efficiency could be far from this one.", "Spin–orbit coupling may invert these bands, which would make this spectrum's edge false.", "The onsets share the error of HSE06's gap. In our tests on 27 semiconductors to which it gave under 1 eV, HSE06 missed the measured gap by 0.2 eV on average.", "The remaining notes are on the crystal's structure and ground state.", "Spin–orbit coupling takes the ground state's density of states at the Fermi level from 0.00 to 0.17 per eV per atom."]}, "run_times": {"this_property": ["HSE06 single point with band energies, 3 runs (18 atoms, 3×3×3 k-mesh): from 37 s (bands at 12 k-points) to 65 s (bands at 14 k-points) on 32 vCPUs (AMD EPYC), summing to 2.4 min.", "r²SCAN+rVV10 single point with independent-particle optics (18 atoms, 60 k-points, 30-point k-mesh for the optics, 264 bands, k·p interpolation between the k-points): 80 s on 16 vCPUs (AMD EPYC).", "r²SCAN+rVV10 single point with independent-particle optics (18 atoms, 60 k-points, 1 k-point for the optics, 75 empty bands): 41 s on 16 vCPUs (AMD EPYC).", "Together these used 1.8 vCPU-hours."]}}